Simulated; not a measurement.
{"formula": "BiCdO3", "space_group": "R3", "property": "relaxed structure and formation energy", "method": {"name": "r²SCAN", "program": "dft", "known_error": "On oxides and halides in our tests, it missed measured formation enthalpies by 0.07 eV per atom and volumes by 1% on average. Its competing phases and elements may have used any of our builds. Put on one zero, their energies agreed within 0.13 meV per atom in nine of ten, but about one magnetic run in fifty ended in another state."}, "notes": ["A learned potential took the relaxation's first steps, and DFT finished it. No distortion of lower symmetry was looked for, except any that an order of spins or orbitals brings, so the crystal may be unstable against one.", "The values with spin–orbit coupling rest on a further run, with no atom moved. All the others leave it out. In our tests on four compounds of Pb, formation energies lay 0.12 eV per atom below measured enthalpies on average without the coupling, and 0.03 below with it.", "The hull is built from a list of measured and predicted phases of these elements, in the same method. Most of those were relaxed by a learned potential and then loosely by DFT, which in a few left the potential's cell as it was.", "Without spin–orbit coupling, which lowers free atoms of Tl, Pb, Bi and Po, the cohesive energy is too high.", "A label such as Bi1 counts that element's sites, in the structure's order.", "The formation energy is relative to rhombohedral Bi, hcp Cd and O₂ molecules.", "The relaxed crystal is itself among the listed phases, one from the Materials Project.", "The gap of an oxide of Zn, Cd, In or tetravalent Sn in r²SCAN is often half the real one."], "structure": {"cell": {"a": 5.816, "c": 14.757}, "sites": [["Bi", "3a", 0, 0, 0], ["Bi", "3a", 0, 0, 0.287], ["Cd", "3a", 0, 0, 0.5045], ["Cd", "3a", 0, 0, 0.7756], ["O", "9b", 0.013, 0.3828, 0.5547], ["O", "9b", 0.023, 0.7338, 0.3811]], "relaxed_in": "r²SCAN", "before_relaxation": {"source": "a calculated one from the Materials Project", "space_group": "R3", "cell": {"a": 5.83, "c": 14.803}, "sites": [["Bi", "3a", 0, 0, 0], ["Bi", "3a", 0, 0, 0.2882], ["Cd", "3a", 0, 0, 0.5055], ["Cd", "3a", 0, 0, 0.776], ["O", "9b", 0.0145, 0.3835, 0.5557], ["O", "9b", 0.0205, 0.732, 0.3826]]}}, "values": {"formation_energy_eV_per_atom": -1.151, "energy_above_hull_meV_per_atom": 22, "cohesive_energy_eV_per_atom": 3.53, "band_gap_eV": 1.16, "gap_is_direct": false, "least_direct_gap_eV": 1.63, "density_g_per_cm3": 8.51, "volume_Å3_per_atom": 14.41, "magnetic_order": "none", "formation_energy_with_spin_orbit_eV_per_atom": -1.055, "band_gap_with_spin_orbit_eV": 1.15, "least_direct_gap_with_spin_orbit_eV": 1.61, "dimensions_of_bonding": 3, "is_polar": true, "nearest_neighbours_Å": {"Bi–O": 2.12, "Cd–O": 2.22}, "neighbours": {"Bi1": "6 O (3 at 2.32 and 3 at 2.42 Å) [BiO₆ octahedron, angles 75 to 111°]", "Bi2": "6 O (3 at 2.12 and 3 at 2.13 Å) [BiO₆ octahedron, angles 82 to 101°]", "Cd1": "6 O (3 at 2.31 and 3 at 2.44 Å) [CdO₆ octahedron, angles 70 to 110°]", "Cd2": "6 O (3 at 2.22 and 3 at 2.42 Å) [CdO₆ octahedron, angles 78 to 105°]", "O1": "2 Bi at 2.12 and 2.42 Å and 2 Cd at 2.31 and 2.42 Å", "O2": "2 Bi at 2.13 and 2.32 Å and 2 Cd at 2.22 and 2.44 Å"}, "shortest_distances_of_other_pairs_Å": {"Bi–Cd": 3.21, "Bi–Bi": 3.43, "Cd–Cd": 3.48}, "lowest_mixture_of_other_formulas": [{"formula": "Bi2Cd4O9", "space_group": "P-3c1", "share_of_atoms": 0.643, "formation_energy_eV_per_atom": -1.134, "structure_is_from": "Alexandria"}, {"formula": "Bi2CdO4", "space_group": "I4_1/amd", "share_of_atoms": 0.2, "formation_energy_eV_per_atom": -1.282, "structure_is_from": "the Materials Project"}, {"formula": "Bi4O7", "space_group": "P-1", "share_of_atoms": 0.157, "formation_energy_eV_per_atom": -1.197, "structure_is_from": "the Materials Project"}], "energy_above_that_mixture_meV_per_atom": 22}, "notes_on_the_results": {"notes": ["Through its 6 O, each Bi shares a face with 1 Cd, edges with 3 Bi, and corners with 9 Cd. Through its 6 O, each Cd shares a face with 1 Bi, edges with 3 Cd, and corners with 9 Bi.", "Another structure of this formula, one from our own calculations in space group R3 too but with its atoms arranged differently, lies 17 meV per atom below the crystal. That structure has a formation energy of −1.168 eV per atom and 14.5 Å³ per atom, and is listed with 10 atoms in its primitive cell. On its own mesh of k-points, that structure's gap is 1.3 eV in r²SCAN.", "No moments survive from a start with parallel spins.", "The band gap is indirect, from a point near k = (0, 0.29, 1.43) to Γ. The least direct gap lies at a point near k = (0.36, −0.12, 0.14). Here k is in the reciprocal axes of the conventional cell."]}, "run_times": {"relaxation_and_ground_state": ["The learned potential PET-MAD, first guess at the structure, which DFT may not use (10 atoms): 10 s on 4 vCPUs (Intel Xeon).", "r²SCAN single point, 3 runs (10 atoms): from 4 s (50 k-points) to 22 s (320 k-points) on 4 vCPUs, summing to 33 s.", "r²SCAN relaxation (10 atoms, 4×4×4 k-mesh, 8 steps): 10 s on 4 vCPUs (AMD EPYC 9R45).", "r²SCAN single point with band energies, 4 runs (10 atoms, 4×4×4 k-mesh): from 7 s (bands at 33 k-points) to 12 s (bands at 15 k-points) on 4 vCPUs, summing to 37 s.", "r²SCAN+SOC single point with band energies (10 atoms, 50 k-points, bands at 12 k-points): 16 s on 4 vCPUs (Intel Xeon 6975P-C).", "Together these used 7.1 vCPU-minutes."]}}